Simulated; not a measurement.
{"formula": "BiGaO3", "space_group": "Cm", "property": "Raman spectrum", "method": {"name": "harmonic modes at Γ, from force constants, Born charges and Raman tensors by perturbation theory in r²SCAN, with Placzek's formula for a powder's areas at 532 nm and 300 K, off resonance", "program": "The DFT code, with our own scripts for the modes, their symmetries and their areas", "known_error": "In our tests on 40 insulators, half of 110 measured Raman lines were met within 1.4%, and nine in ten within 7%; the line of largest area was the one that is measured strongest in 8 of 10 crystals (whose spectra we took from memory), and no efficiency was set against a measured one."}, "notes": ["Strongest means of largest area. Widths aren't calculated, and a narrow line may stand taller.", "Only a few kinds of bond are examined in naming a mode's motion, so it may also stretch others.", "The vibrations are calculated without spin–orbit coupling, which can shift them with such heavy atoms.", "Stability away from Γ wasn't calculated.", "The remaining notes are on the crystal's structure and ground state.", "With spin–orbit coupling a gap in r²SCAN is usually too narrow, so it needn't be nearer the real one than the gap without."], "caution": "The crystal's structure or ground state is in some doubt; see the notes after the results.", "structure": {"cell": {"a": 5.256, "b": 5.232, "c": 4.744, "beta": 92.81}, "sites": [["Bi", "2a", 0, 0, 0], ["Ga", "2a", 0.4519, 0, 0.5629], ["O", "2a", 0.4249, 0, 0.178], ["O", "4b", 0.1993, 0.247, 0.6998]], "relaxed_in": "r²SCAN", "starting_structure": "a calculated one from the Open Quantum Materials Database"}, "values": {"lines_allowed_by_symmetry": 12, "strongest_line_cm-1": 89, "strongest_line_percent_of_area": 34, "strongest_line_efficiency_1e-9_per_cm_per_sr": 610, "total_efficiency_1e-9_per_cm_per_sr": 1800, "lines": [{"frequency_cm-1": 89, "symmetry": "A″", "area_percent_of_strongest": 100, "kinetic_energy_and_motion": "O 42%, Bi 32%, Ga 25%"}, {"frequency_cm-1": 113, "symmetry": "A′", "area_percent_of_strongest": 62, "kinetic_energy_and_motion": "Ga 40%, Bi 36%, O 24%"}, {"frequency_cm-1": 203, "symmetry": "A″", "area_percent_of_strongest": 15, "kinetic_energy_and_motion": "O 61%, Ga 36%"}, {"frequency_cm-1": 226, "symmetry": "A′", "area_percent_of_strongest": 55, "kinetic_energy_and_motion": "Ga 49%, Bi 33%, O 17%"}, {"frequency_cm-1": 258, "symmetry": "A′", "area_percent_of_strongest": 16, "kinetic_energy_and_motion": "O 72%, Ga 28%"}, {"frequency_cm-1": 283, "symmetry": "A″", "area_percent_of_strongest": 11, "kinetic_energy_and_motion": "O 90%"}, {"frequency_cm-1": 356, "symmetry": "A′", "area_percent_of_strongest": 3, "kinetic_energy_and_motion": "O 87%"}, {"frequency_cm-1": 399, "symmetry": "A″", "area_percent_of_strongest": 6, "kinetic_energy_and_motion": "O 96%"}, {"frequency_cm-1": 417, "symmetry": "A′", "area_percent_of_strongest": 17, "kinetic_energy_and_motion": "O 82%, Ga 16%"}, {"frequency_cm-1": 594, "symmetry": "A″", "area_percent_of_strongest": 2, "kinetic_energy_and_motion": "O 97%; stretches Ga–O"}, {"frequency_cm-1": 607, "symmetry": "A′", "area_percent_of_strongest": 4, "kinetic_energy_and_motion": "O 95%; stretches Ga–O"}, {"frequency_cm-1": 650, "symmetry": "A′", "area_percent_of_strongest": 1, "kinetic_energy_and_motion": "O 94%; stretches Ga–O"}], "optical_modes_by_where_symmetry_allows_them": {"Raman and infrared": "7A′ + 5A″"}, "mean_electronic_permittivity": 5.07}, "ground_state": {"method": "r²SCAN", "program": "dft", "energy_above_hull_meV_per_atom": 28, "magnetic_order": "none"}, "notes_on_the_results": {"notes": ["In the vibration at 89 cm⁻¹, with the largest move of an atom taken as 0.1 Å, the first-order changes of length include −0.04 to +0.04 Å for Bi–O (2.22 to 2.46 Å long, and changing most at 2.22).", "For the three strongest lines, the sites with at least 15% of the kinetic energy are: O1 (33%), Bi (32%) and Ga (25%) in the A″ line at 89 cm⁻¹; Ga (40%), Bi (36%) and O2 (17%) in the A′ line at 113 cm⁻¹; Ga (49%) and Bi (33%) in the A′ line at 226 cm⁻¹. An element's sites are numbered in the structure's order.", "Polar modes are given at their transverse frequencies, with only the Raman area that is scattered within about 15 cm⁻¹ of those. Their longitudinal and oblique waves scatter at other frequencies, up to 698 cm⁻¹, and are left out of the lines, the total and the shares.", "The remaining notes are on the crystal's structure and ground state.", "The crystal's relaxation moved far from the starting structure.", "Another structure of this formula, a measured one (COD 4002370) in space group Pcca, lies 13 meV per atom below the crystal.", "Without spin–orbit coupling, a wide gap in r²SCAN of an oxide of Bi is typically within about 10% of the measured edge of absorption."]}, "run_times": {"this_property": ["r²SCAN DFPT Γ-point phonons, permittivity and Born charges with their ground state (5 atoms, 144 k-points, further k-points of its own for the field's response): 10 s on 16 vCPUs (AMD EPYC).", "r²SCAN DFPT Raman tensors and χ⁽²⁾ with their ground state (5 atoms, 100 k-points, 384-point k-mesh for the density and further k-points of its own for the field's response): 39 s on 16 vCPUs (AMD EPYC).", "Together these used 13 vCPU-minutes."]}}